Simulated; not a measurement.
{"series": "SiH3CH3* → SiH2CH3* + H* on C54-TiSi₂(111)", "what_changes": "the layer that covers the face", "about": "These values are gathered from the members' own records, and the series may have further members that aren't given here. A pair of members is compared in the methods that have both. The methods disagree on it if two put it in opposite orders, each by more than any stated margin, and it's otherwise too close to tell if one is within that margin. Signs are counted likewise. A percentage is null where the mean size is within the margin. Agreement between methods doesn't show that they're right.", "quantities": [{"quantity": "the top above the free molecule, in eV", "methods_and_checks": ["Plane-wave PAW DFT. rev-vdW-DF2 made the structures and vibrations, from starts that learned potentials proposed, and r²SCAN+rVV10, optB88-vdW and RPBE are single points on those structures. optB88-vdW is close kin to rev-vdW-DF2, so their agreement shows little. RPBE has no dispersion, so it binds large fragments too weakly, to the slab and to each other. A star marks what is adsorbed. Energies are electronic, with no zero-point energy unless they say so. PET-MAD ran with D3 dispersion. A covered cell keeps its whole layer, and no barrier to getting through that is counted. Against 15 barriers of small molecules on Ru, Rh, Ir and NiAl, derived from measurements (three are those of functionals that match molecular beams, one of them RPBE), the mean absolute error was 0.41 eV (46% of the mean size) in rev-vdW-DF2, 0.50 (55%) in r²SCAN+rVV10, 0.35 (39%) in optB88-vdW and 0.16 (18%) in RPBE. On average rev-vdW-DF2 put the 7 from the gas 0.56 eV (77%) too low, the 5 splittings on the surface 0.29 eV (31%) too low and the 3 recombinations 0.28 eV (22%) too high. In rev-vdW-DF2, 29 differences between them of over 0.2 eV (0.87 on average) were 58% off, and 86% had the right sign. So rev-vdW-DF2 missed our pass mark (0.2 eV and 25%, with differences under 50% off and 85% right in sign). RPBE met it. Trends between faces are barely tested. No measured case had a halogen, a precursor or a large ligand, or was on Mo or a silicide. That check is of clean faces. Among spectators only two values were checked, water's binding among O on Ru and CO's barrier to burning among O on Rh (with 0.44 of a layer, against the measured 0.5), and the mean absolute error was 0.18 eV (20% of the mean size) in rev-vdW-DF2, 0.33 (37%) in r²SCAN+rVV10, 0.18 (21%) in optB88-vdW and 0.27 (30%) in RPBE. These are too few for a pass."], "members": [{"member": "none", "note": "On the lowest proposed path DFT couldn't converge this step's saddle, so the barrier is only an estimate, which may be too high or too low.", "rev-vdW-DF2": -0.4, "r²SCAN+rVV10": -0.45, "optB88-vdW": -0.33, "RPBE": 0.29}, {"member": "C6H6*, 3 in the cell, or 1.7 a nm² (C6H6 is benzene, C6H6)", "note": "Its own record lists doubts.", "rev-vdW-DF2": -0.41, "optB88-vdW": -0.42, "RPBE": 0.4}, {"member": "N(CH3)2*, 5 in the cell, or 3.7 a nm²", "note": "Its own record lists doubts. ", "r²SCAN+rVV10": 0.45, "optB88-vdW": 0.36, "RPBE": 1.37}, {"member": "(Cp)*, 7 in the cell, or 3.9 a nm² (Cp is cyclopentadienyl, C5H5)", "note": "Its own record lists doubts. ", "rev-vdW-DF2": 0.52, "r²SCAN+rVV10": 0.36, "optB88-vdW": 0.62, "RPBE": 1.97}, {"member": "CH3CH(CH3)O*, 6 in the cell, or 4.4 a nm²", "note": "Its own record lists doubts. ", "r²SCAN+rVV10": 0.97, "optB88-vdW": 0.93, "RPBE": 2.24}, {"member": "I*, 8 in the cell, or 5.9 a nm²", "note": "Its own record lists doubts. ", "rev-vdW-DF2": 0.41, "r²SCAN+rVV10": 0.44, "optB88-vdW": 0.45, "RPBE": 1.51}, {"member": "Br*, 12 in the cell, or 8.8 a nm²", "note": "Its own record lists doubts. ", "r²SCAN+rVV10": 0.79, "RPBE": 1.82}, {"member": "Si*, 12 in the cell, or 8.8 a nm²", "rev-vdW-DF2": 0.59, "r²SCAN+rVV10": 0.55, "optB88-vdW": 0.62, "RPBE": 1.15}, {"member": "CH3*, 14 in the cell, or 10.3 a nm²", "note": "Its own record lists doubts. ", "r²SCAN+rVV10": 2.06, "optB88-vdW": 2.08, "RPBE": 3.39}, {"member": "Cl*, 14 in the cell, or 10.3 a nm²", "note": "Its own record lists doubts. ", "r²SCAN+rVV10": 1.36, "optB88-vdW": 1.31, "RPBE": 2.42}, {"member": "F*, 21 in the cell, or 15.4 a nm²", "note": "Its own record lists doubts. ", "r²SCAN+rVV10": 0.65, "optB88-vdW": 0.73, "RPBE": 2.09}, {"member": "Ti*, 24 in the cell, or 17.6 a nm²", "note": "Its own record lists doubts.", "rev-vdW-DF2": -2.17, "r²SCAN+rVV10": -2.32, "optB88-vdW": -2.08, "RPBE": -1.37}]}]}